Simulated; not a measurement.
{"material": "amorphous Si₆₅Ge₂₆P₉ oxide", "family": "silicate glasses and oxynitrides", "design": {"base": "Si", "second": "Ge", "second_percent": 26, "third": "P", "third_percent": 9, "fourth": null, "fourth_percent": 0, "nitrogen": 0}, "nominal_atomic_percent": {"Ge": 8.54, "O": 67.16, "P": 2.96, "Si": 21.35}, "method": "One cell of this glass, which learned potentials quenched from the melt and DFT then relaxed. One cell's values scatter about the glass's. Springs kept the hot anions from pairing. So fast a quench leaves more disorder than a real glass has, and the composition may really crystallise or unmix. VASP then calculated the cells in r²SCAN+rVV10 at one k-point, without spin. A cell counts as relaxed if no force is over 0.15 eV/Å. A learned potential proposes how the ions follow a strain or a field, and directions in which it slides are pinned. That can leave one cell's modulus a fifth too high. The moduli are Voigt's averages, an upper bound. Neighbours are counted within 1.32 times the cation's usual distance to its three nearest anions, and their means are over the cations. The mean bond length averages each kind of bond's median. The formation energy is from the elements' crystals and molecules, whose runs had their own cutoff and k-meshes, with no correction. The electrons' responses are plain r²SCAN's. The spectrum is of independent electrons on a finer mesh, with the empty bands raised by HSE06's shift. Tauc's line is fitted where α is 30,000 to 100,000 per cm, and no gap is given where it ends well below the cells' lowest transitions. The index is at 633 nm, from ε∞ in a finite field, with that spectrum's dispersion.", "check_against_measurements": {"summary": "Against measurements on dense films and bulk glasses of oxides and oxynitrides, this method's mean error, and its root-mean-square error in a change, were: density 1% low and 5% (45 cases); Young's modulus 18% low and 21% (29 cases); index 1% high and 3% (34 cases); dielectric constant κ 3% low and 37% (76 cases); Tauc gap 13% low and 23% (31 cases, and 1 with no value). Over amorphous materials of all sorts, they were 1% high and 2% for 50 bond lengths, and 1% high and 13% for 53 coordination numbers. No formation energy or thermal conductivity was compared.", "properties": {"density": {"bar": "met", "least_change_taken_as_resolved": "12%"}, "Young's modulus": {"bar": "missed, with an error in a change of 21% (23% among films), against a bar of 11% and 64% for predicting no change", "least_change_taken_as_resolved": "26%"}, "refractive index": {"bar": "missed, with an error in a change of 4.1% among films, against a bar of 3.5% and 19% for predicting no change", "least_change_taken_as_resolved": "7%"}, "dielectric constant κ": {"bar": "missed, with an error in a change of 37% (45% among films), against a bar of 15% and 90% for predicting no change", "least_change_taken_as_resolved": "57%"}, "Tauc gap": {"bar": "missed, with an error in a change of 23%, against a bar of 9% and 39% for predicting no change", "least_change_taken_as_resolved": "26%"}, "mean bond length": {"bar": "missed, with an error in a change of 2.7% among films, against a bar of 2% and 22% for predicting no change", "least_change_taken_as_resolved": "4%"}, "mean coordination number": {"bar": "missed, with an error in a change of 13% (15% among films), against a bar of 10% and 69% for predicting no change", "least_change_taken_as_resolved": "17%"}}}, "atoms_in_the_cell": {"Ge": 8, "O": 68, "P": 4, "Si": 21}, "density_g_per_cm3": 2.732, "youngs_modulus_gpa": 61.376, "mean_coordination": 4.061, "mean_bond_length_angstrom": 1.641, "formation_energy_ev_per_atom": -2.592, "bulk_modulus_gpa": 33.797, "shear_modulus_gpa": 25.631, "failures": [], "structure_from_the_learned_potential": {"cubic_cell_side_angstrom": 11.345, "positions_angstrom": {"Ge": [[6.17, 3.678, 2.043], [2.913, 10.499, 5.614], [4.269, 0.641, 10.78], [4.648, 3.874, 8.237], [1.644, 3.975, 7.908], [8.382, 6.722, 8.57], [6.991, 8.895, 3.471], [9.161, 5.007, 11.165]], "O": [[3.326, 2.486, 4.501], [5.324, 0.173, 0.764], [1.206, 2.298, 7.791], [7.375, 7.955, 9.378], [5.105, 8.93, 9.259], [8.154, 9.892, 4.245], [1.001, 8.101, 0.728], [9.856, 2.143, 7.538], [3.285, 8.853, 5.281], [1.12, 3.514, 11.274], [11.114, 0.904, 3.007], [7.714, 7.33, 3.121], [9.424, 3.292, 11.142], [7.73, 1.458, 10.241], [5.843, 3.291, 9.386], [5.419, 5.204, 1.605], [9.952, 7.344, 8.193], [9.121, 9.275, 6.655], [1.381, 6.758, 7.092], [5.906, 2.196, 4.973], [1.129, 6.155, 4.581], [5.191, 5.469, 7.828], [7.658, 6.194, 7.107], [3.08, 8.007, 10.388], [3.404, 6.407, 5.523], [3.068, 4.078, 8.925], [3.224, 4.659, 2.95], [0.335, 9.074, 6.996], [1.941, 4.494, 6.249], [11.296, 0.019, 7.782], [9.717, 7.855, 1.378], [9.29, 1.006, 1.033], [7.13, 2.809, 0.911], [10.842, 10.178, 1.43], [10.36, 7.356, 5.496], [4.327, 2.7, 6.979], [4.206, 0.32, 5.728], [1.744, 11.061, 4.43], [6.958, 10.007, 10.627], [0.132, 1.507, 5.544], [8.367, 5.587, 1.256], [3.042, 1.783, 11.05], [7.184, 1.787, 7.734], [2.268, 10.562, 7.284], [6.997, 10.187, 8.09], [0.58, 1.041, 0.531], [1.856, 5.922, 10.675], [0.378, 4.611, 8.928], [6.99, 9.735, 1.912], [4.914, 8.962, 0.409], [4.79, 2.631, 2.312], [1.014, 9.71, 9.365], [2.173, 2.405, 2.116], [10.777, 5.606, 11.187], [7.266, 3.814, 3.387], [8.311, 5.428, 9.712], [5.629, 7.355, 5.998], [0.202, 8.245, 3.211], [4.623, 6.892, 3.48], [8.561, 0.456, 5.975], [8.239, 3.084, 5.737], [5.459, 9.036, 4.199], [10.556, 10.503, 4.864], [3.225, 6.766, 1.357], [10.093, 6.085, 3.261], [6.166, 4.764, 5.524], [3.426, 10.455, 10.388], [5.277, 0.812, 9.388]], "P": [[1.98, 6.074, 5.936], [0.92, 10.132, 7.977], [6.716, 9.341, 9.225], [4.105, 9.09, 10.436]], "Si": [[9.056, 10.366, 5.464], [8.463, 1.845, 6.758], [6.11, 10.101, 0.683], [6.908, 3.469, 4.92], [3.368, 3.049, 2.991], [6.128, 5.965, 6.599], [8.953, 6.72, 2.275], [11.137, 6.97, 4.149], [10.764, 0.442, 1.495], [6.552, 1.827, 9.198], [1.712, 2.184, 0.583], [11.304, 1.523, 7.155], [4.423, 1.917, 5.564], [0.687, 4.855, 10.498], [8.408, 2.108, 0.217], [2.206, 7.187, 0.206], [4.482, 7.764, 4.876], [0.237, 0.322, 4.442], [4.125, 5.88, 2.37], [10.321, 8.202, 6.858], [11.126, 8.615, 1.676]]}}, "structure_relaxed_by_dft": {"cubic_cell_side_angstrom": 11.313, "positions_angstrom": {"Ge": [[6.118, 3.733, 2.019], [2.894, 10.543, 5.605], [4.317, 0.668, 10.751], [4.654, 3.905, 8.193], [1.612, 3.877, 7.907], [8.552, 6.823, 8.569], [6.918, 8.909, 3.586], [9.138, 5.001, 11.066]], "O": [[3.272, 2.493, 4.5], [5.41, 0.337, 0.785], [1.232, 2.209, 7.718], [7.832, 8.087, 9.62], [5.466, 8.861, 9.531], [7.988, 9.365, 4.827], [0.989, 8.166, 0.526], [9.82, 2.099, 7.538], [3.214, 8.87, 5.358], [1.259, 3.616, 0.013], [11.028, 0.843, 2.98], [7.52, 7.426, 2.855], [9.414, 3.289, 11.124], [7.714, 1.494, 10.168], [5.827, 3.295, 9.344], [5.3, 5.241, 1.606], [10.203, 7.098, 8.199], [9.516, 9.126, 6.951], [0.847, 6.719, 6.843], [5.874, 2.272, 4.922], [0.993, 6.053, 4.422], [5.211, 5.507, 7.837], [7.603, 6.556, 7.168], [3.379, 7.946, 10.489], [3.136, 6.461, 5.689], [3.056, 4.101, 8.863], [3.08, 4.58, 2.892], [0.675, 9.06, 7.024], [1.715, 4.508, 6.257], [11.283, 11.285, 7.822], [9.64, 7.868, 1.219], [9.177, 1.007, 1.034], [7.074, 2.865, 0.873], [10.784, 10.176, 1.305], [10.362, 7.51, 5.339], [4.287, 2.733, 6.939], [4.238, 0.342, 5.626], [1.681, 10.988, 4.415], [7.199, 10.037, 10.924], [0.036, 1.383, 5.535], [8.246, 5.617, 1.122], [2.984, 1.711, 10.956], [7.143, 1.831, 7.631], [2.351, 10.77, 7.294], [7.247, 10.28, 8.378], [0.464, 1.147, 0.471], [1.835, 6.027, 10.459], [0.353, 4.486, 8.945], [7.044, 10.109, 2.27], [5.095, 9.047, 0.676], [4.771, 2.647, 2.309], [1.24, 9.788, 9.399], [2.184, 2.239, 2.099], [10.766, 5.59, 11.187], [7.208, 3.924, 3.364], [8.351, 5.411, 9.576], [5.508, 7.297, 5.916], [0.209, 8.173, 3.0], [4.35, 6.787, 3.565], [8.585, 0.243, 6.119], [8.313, 2.859, 5.549], [5.28, 8.984, 4.065], [10.427, 10.343, 4.772], [3.033, 6.71, 1.383], [9.882, 6.147, 3.169], [6.415, 4.756, 5.682], [3.623, 10.364, 10.452], [5.273, 0.818, 9.321]], "P": [[1.714, 6.024, 5.825], [1.074, 10.178, 8.007], [7.042, 9.399, 9.503], [4.372, 9.053, 10.614]], "Si": [[9.116, 10.078, 5.717], [8.465, 1.723, 6.707], [6.242, 10.267, 0.928], [6.969, 3.465, 4.895], [3.319, 2.986, 2.967], [6.169, 6.036, 6.635], [8.802, 6.782, 2.117], [11.011, 6.982, 3.985], [10.671, 0.464, 1.448], [6.543, 1.834, 9.113], [1.701, 2.174, 0.56], [11.25, 1.449, 7.146], [4.413, 1.949, 5.525], [0.718, 4.876, 10.476], [8.352, 2.134, 0.197], [2.211, 7.218, 0.119], [4.35, 7.775, 4.866], [0.144, 0.216, 4.411], [3.962, 5.835, 2.368], [10.761, 7.944, 6.879], [11.069, 8.608, 1.491]]}}, "run_times": ["melt and quench on the learned potential PET-MAD-S 1.6 (with VASP's single points, to correct its pressure), 6 runs (97 to 101 atoms): 6,385 to 9,418 s each on 4 vCPUs (AMD EPYC).", "r²SCAN+rVV10 relaxation in VASP, 6 runs (97 to 101 atoms): 367 to 2,192 s each on 16 vCPUs (AMD EPYC, Intel Xeon).", "r²SCAN response to a field in VASP, 4 runs (97 to 101 atoms): 1,136 to 2,696 s each on 16 vCPUs (AMD EPYC, Intel Xeon).", "r²SCAN response to a field in VASP (again, by damped steps, as the Born charges had missed their sum rule), 2 runs (97 to 100 atoms): 1,419 to 2,078 s each on 16 vCPUs (AMD EPYC, Intel Xeon).", "r²SCAN+rVV10 force constants in VASP, 4 runs (97 to 101 atoms): 908 to 1,862 s each on 16 vCPUs (AMD EPYC, Intel Xeon).", "r²SCAN+rVV10 elastic constants in VASP, 6 runs (97 to 101 atoms): 1,171 to 2,828 s each on 16 vCPUs (AMD EPYC).", "HSE06 levels in VASP, 4 runs (97 to 101 atoms): 108 to 306 s each on 16 vCPUs (AMD EPYC).", "r²SCAN optical spectrum in VASP, 4 runs (97 to 101 atoms): 426 to 684 s each on 16 vCPUs (AMD EPYC)."]}